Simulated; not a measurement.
{"series": "As in place of an atom near conductors' faces", "what_changes": "the face and the site", "about": "These values are gathered from the members' own records, and the series may have further members that aren't given here. A pair of members is compared in the methods that have both. The methods disagree on it if two put it in opposite orders, each by more than any stated margin, and it's otherwise too close to tell if one is within that margin. Signs are counted likewise. A percentage is null where the mean size is within the margin. Agreement between methods doesn't show that they're right.", "quantities": [{"quantity": "the formation energy at the inner site, in eV", "methods_and_checks": ["Plane-wave PAW DFT in VASP 6.6.1, with its usual datasets at 450 eV. rev-vdW-DF2 made the structures, from the proposals of the learned potential PET-MAD. RPBE, BEEF-vdW and r²SCAN+rVV10 are single points on those, with all lengths scaled to each one's own lattice. The face is an ideal one, in a small cell with no other defect, and energies are electronic unless they say otherwise. The outer site is that element's outermost, and the inner one the deepest that was calculated on the same sublattice, each with its depth under the face's outermost atoms. B, C, N, O, P, S, the halogens, Ga, As, In and Sb are counted from their hydrides less H2, H from H2, Mn from its free atom, and the rest from their solids. Our check against measurements, mostly quoted ones, had only lone atoms in pure metals, with no halogen and only two on a lattice site. It added the interstitials' zero-point energies. For the deepest H's energy against the enthalpy of solution in the bulk, in 14 cases (H), rev-vdW-DF2 was off by a mean 0.11 eV (24% of their mean size), and by 21% in the changes between them, which met our mark. The first figure is 42% in RPBE, 52% in BEEF-vdW and 23% in r²SCAN+rVV10. For the face's state against the deepest, beside the enthalpy of segregation, in 15 cases (C, S, Si and H), rev-vdW-DF2 was off by a mean 0.29 eV (23% of their mean size), and by 56% in the changes between them, which missed our mark. The first figure is 25% in RPBE, 25% in BEEF-vdW and 30% in r²SCAN+rVV10. Those on a lattice site were off by 0.70 eV (50%) and 0.75 eV (79%), against measurements that we had marked beforehand as weak."], "members": [{"member": "Al at 0.0 and 4.1 Å in CoAl(110)"}, {"member": "Al at 0.0 and 4.2 Å in NiAl(110)"}, {"member": "Al at 0.0 and 4.2 Å in RuAl(110)", "RPBE": 0.3, "BEEF-vdW": -0.02, "r²SCAN+rVV10": -0.06}, {"member": "Al at 0.0 and 4.3 Å in RhAl(110)", "rev-vdW-DF2": 1.77, "RPBE": 2.23, "BEEF-vdW": 1.93, "r²SCAN+rVV10": 2.17}, {"member": "Al at 0.0 and 4.4 Å in IrAl(110)", "rev-vdW-DF2": 2.61, "RPBE": 3.05, "BEEF-vdW": 2.75, "r²SCAN+rVV10": 3.17}, {"member": "Al at 0.0 and 4.7 Å in Al(111)", "rev-vdW-DF2": -0.4, "r²SCAN+rVV10": 0.01}, {"member": "Al at 0.0 and 4.7 Å in θ-CuAl₂(001)", "note": "The state at 2.3 Å isn't the lowest that was found. A structure with the guest over 2.4 Å from the site lies 0.16 eV lower, in rev-vdW-DF2 on the structures' mesh, and such structures weren't sought for themselves.", "r²SCAN+rVV10": 0.04}, {"member": "Al at 0.0 and 4.9 Å in Al₃Sc(111)", "note": "The state at 0.0 Å may be a magnet, as its test with spin gave no usable energy."}, {"member": "Al at 0.0 and 5.3 Å in Al₃Ta(110)", "rev-vdW-DF2": 0.04}, {"member": "Al at 0.0 and 5.4 Å in Al₃Ti(110)", "rev-vdW-DF2": -1.08, "BEEF-vdW": -0.8, "r²SCAN+rVV10": -0.84}, {"member": "Al at 0.0 and 5.5 Å in γ-TiAl(110)", "rev-vdW-DF2": -1.13, "RPBE": -0.5}, {"member": "Al at 0.0 and 5.7 Å in NiAl(100)", "note": "The clean slab may be a magnet, as its test with spin gave no usable energy. The state at 0.0 Å isn't the lowest that was found. A structure with the guest over 2.4 Å from the site lies 0.51 eV lower, in rev-vdW-DF2 on the structures' mesh, and such structures weren't sought for themselves. The state at 5.7 Å may be a magnet, as its test with spin gave no usable energy."}, {"member": "Al at 0.0 and 5.8 Å in RuAl(100)", "rev-vdW-DF2": -0.2, "BEEF-vdW": -0.01, "r²SCAN+rVV10": -0.06}, {"member": "Co at 0.0 and 3.8 Å in CoSi₂(110)", "note": "The state at 1.9 Å isn't the lowest that was found. A structure with one of the film's atoms moved by over 1.5 Å lies 0.55 eV lower, in rev-vdW-DF2 on the structures' mesh, and such structures weren't sought for themselves.", "rev-vdW-DF2": 1.58, "RPBE": 1.97, "BEEF-vdW": 1.71, "r²SCAN+rVV10": 1.63}, {"member": "Co at 0.0 and 4.0 Å in Co(0001)"}, {"member": "Co at 0.1 and 4.3 Å in CoSi(100)", "note": "The clean slab may be a magnet, as its test with spin gave no usable energy. The state at 0.1 Å isn't the lowest that was found. A structure with the guest over 2.4 Å from the site lies 0.49 eV lower, in rev-vdW-DF2 on the structures' mesh, and such structures weren't sought for themselves. The state at 3.0 Å isn't the lowest that was found. A structure with one of the film's atoms moved by over 1.5 Å lies 1.83 eV lower, in rev-vdW-DF2 on the structures' mesh, and such structures weren't sought for themselves.", "rev-vdW-DF2": 3.6, "RPBE": 3.96, "BEEF-vdW": 3.71, "r²SCAN+rVV10": 4.14}, {"member": "Co at 0.2 and 4.1 Å in CoAl(110)", "note": "At 0.2 Å the guest lies 2.3 Å off the site, beside or over the vacancy, rather than in it. The state at 2.1 Å isn't the lowest that was found. A structure with one of the film's atoms moved by over 1.5 Å lies 1.39 eV lower, in rev-vdW-DF2 on the structures' mesh, and such structures weren't sought for themselves.", "rev-vdW-DF2": 2.22, "RPBE": 2.56, "BEEF-vdW": 2.36, "r²SCAN+rVV10": 2.66}, {"member": "Co at 0.7 and 3.8 Å in CoSi₂(111)", "note": "At 0.7 Å the guest lies 2.0 Å off the site, beside or over the vacancy, rather than in it.", "rev-vdW-DF2": 1.46, "RPBE": 1.83, "BEEF-vdW": 1.63, "r²SCAN+rVV10": 1.45}, {"member": "Cu at 0.0 and 3.7 Å in Cu(110)", "rev-vdW-DF2": -0.5, "RPBE": -0.07, "BEEF-vdW": -0.4}, {"member": "Cu at 0.0 and 4.1 Å in Cu(111)"}, {"member": "Cu at 0.0 and 5.4 Å in Cu(100)"}, {"member": "Cu at 1.0 and 3.5 Å in θ-CuAl₂(001)", "note": "At 1.0 Å the guest lies 2.3 Å off the site, beside or over the vacancy, rather than in it."}, {"member": "Ir at 0.0 and 3.8 Å in Ir(100)", "note": "At 0.0 Å the guest lies 2.4 Å off the site, beside or over the vacancy, rather than in it. The state at 1.8 Å isn't the lowest that was found. A structure with one of the film's atoms moved by over 1.5 Å lies 0.15 eV lower, in rev-vdW-DF2 on the structures' mesh, and such structures weren't sought for themselves."}, {"member": "Ir at 0.0 and 4.4 Å in Ir(111)", "note": "At 0.0 Å the guest lies 1.0 Å off the site, beside or over the vacancy, rather than in it."}, {"member": "Ir at 0.0 and 4.6 Å in Ir(211)", "note": "The state at 0.7 Å isn't the lowest that was found. A structure with the guest over 2.4 Å from the site lies 0.82 eV lower, in rev-vdW-DF2 on the structures' mesh, and such structures weren't sought for themselves."}, {"member": "Ir at 0.3 and 4.4 Å in IrAl(110)", "note": "At 0.3 Å the guest lies 2.1 Å off the site, beside or over the vacancy, rather than in it.", "rev-vdW-DF2": 2.68, "RPBE": 3.13, "BEEF-vdW": 2.9, "r²SCAN+rVV10": 3.38}, {"member": "Ir at 0.6 and 3.5 Å in IrSi(011)", "note": "At 0.6 Å the guest lies 1.6 Å off the site, beside or over the vacancy, rather than in it. The state at 0.8 Å isn't the lowest that was found. A structure with the guest over 2.4 Å from the site lies 0.24 eV lower, in rev-vdW-DF2 on the structures' mesh, and such structures weren't sought for themselves. The state at 3.5 Å has a whole plane of the film shifted sideways by 0.4 Å, so its energy may depend on the slab's size.", "rev-vdW-DF2": 1.3, "RPBE": 1.87, "BEEF-vdW": 1.7, "r²SCAN+rVV10": 1.86}, {"member": "Mo at 0.0 and 4.0 Å in Mo(321)"}, {"member": "Mo at 0.0 and 4.4 Å in Mo(110)", "RPBE": 0.1}, {"member": "Mo at 0.0 and 4.6 Å in Mo(100)", "note": "The state at 0.0 Å may be a magnet, as its test with spin gave no usable energy. The state at 0.0 Å isn't the lowest that was found. A structure with the guest over 2.4 Å from the site lies 0.11 eV lower, in rev-vdW-DF2 on the structures' mesh, and such structures weren't sought for themselves.", "rev-vdW-DF2": -0.08, "BEEF-vdW": 0.08}, {"member": "Mo at 0.0 and 5.2 Å in Mo(111)", "BEEF-vdW": 0.01, "r²SCAN+rVV10": 0.05}, {"member": "Mo at 0.1 and 4.6 Å in tetragonal MoSi₂(110)", "note": "At 0.1 Å the guest lies 1.8 Å off the site, beside or over the vacancy, rather than in it. The state at 0.1 Å isn't the lowest that was found. A structure with the guest over 2.4 Å from the site lies 0.60 eV lower, in rev-vdW-DF2 on the structures' mesh, and such structures weren't sought for themselves. The state at 2.3 Å isn't the lowest that was found. A structure with one of the film's atoms moved by over 1.5 Å lies 0.21 eV lower, in rev-vdW-DF2 on the structures' mesh, and such structures weren't sought for themselves.", "rev-vdW-DF2": 4.11, "RPBE": 4.71, "BEEF-vdW": 4.54, "r²SCAN+rVV10": 5.08}, {"member": "Mo at 0.6 and 4.1 Å in Mo₃Si(110)", "note": "At 0.6 Å the guest lies 2.3 Å off the site, beside or over the vacancy, rather than in it."}, {"member": "Mo at 1.1 and 5.0 Å in tetragonal MoSi₂(112)", "note": "At 1.1 Å the guest lies 2.3 Å off the site, beside or over the vacancy, rather than in it. The state at 1.1 Å isn't the lowest that was found. A structure with the guest over 2.4 Å from the site lies 0.25 eV lower, in rev-vdW-DF2 on the structures' mesh, and such structures weren't sought for themselves.", "rev-vdW-DF2": 3.86, "RPBE": 4.42, "BEEF-vdW": 4.23, "r²SCAN+rVV10": 4.89}, {"member": "Mo at 1.2 and 4.6 Å in hexagonal MoSi₂(10-11)", "note": "At 1.2 Å the guest lies 2.0 Å off the site, beside or over the vacancy, rather than in it. The state at 1.2 Å has one of the film's atoms 1.4 Å off its site, so its energy includes that rearrangement. The state at 1.2 Å isn't the lowest that was found. A structure with the guest over 2.4 Å from the site lies 0.06 eV lower, in rev-vdW-DF2 on the structures' mesh, and such structures weren't sought for themselves. The state at 1.7 Å isn't the lowest that was found. A structure with the guest over 2.4 Å from the site lies 0.37 eV lower, in rev-vdW-DF2 on the structures' mesh, and such structures weren't sought for themselves. The state at 2.4 Å isn't the lowest that was found. A structure with one of the film's atoms moved by over 1.5 Å lies 2.51 eV lower, in rev-vdW-DF2 on the structures' mesh, and such structures weren't sought for themselves.", "rev-vdW-DF2": 3.83, "RPBE": 4.36, "BEEF-vdW": 4.2, "r²SCAN+rVV10": 4.59}, {"member": "N at 0.0 and 4.3 Å in TiN(100)", "note": "At 0.0 Å the guest lies 1.3 Å off the site, beside or over the vacancy, rather than in it. The state at 4.3 Å may be a magnet, as its test with spin gave no usable energy.", "rev-vdW-DF2": 4.78, "RPBE": 4.45, "BEEF-vdW": 4.55, "r²SCAN+rVV10": 4.98}, {"member": "N at 0.0 and 4.8 Å in ε-TaN(10-11)", "note": "At 0.0 Å the guest lies 0.9 Å off the site, beside or over the vacancy, rather than in it. The state at 0.0 Å isn't the lowest that was found. A structure with the guest over 2.4 Å from the site lies 0.38 eV lower, in rev-vdW-DF2 on the structures' mesh, and such structures weren't sought for themselves.", "rev-vdW-DF2": 4.67, "RPBE": 4.38, "BEEF-vdW": 4.47, "r²SCAN+rVV10": 4.83}, {"member": "Nb at 0.0 and 4.6 Å in Nb(110)", "rev-vdW-DF2": -1.92, "RPBE": -1.31, "BEEF-vdW": -1.68, "r²SCAN+rVV10": -1.97}, {"member": "Nb at 0.7 and 4.1 Å in NbSi₂(10-12)", "note": "At 0.7 Å the guest lies 2.2 Å off the site, beside or over the vacancy, rather than in it. The state at 1.2 Å isn't the lowest that was found. A structure with one of the film's atoms moved by over 1.5 Å lies 0.42 eV lower, in rev-vdW-DF2 on the structures' mesh, and such structures weren't sought for themselves. The state at 3.3 Å isn't the lowest that was found. A structure with one of the film's atoms moved by over 1.5 Å lies 0.64 eV lower, in rev-vdW-DF2 on the structures' mesh, and such structures weren't sought for themselves. The state at 4.1 Å isn't the lowest that was found. A structure with one of the film's atoms moved by over 1.5 Å lies 0.19 eV lower, in rev-vdW-DF2 on the structures' mesh, and such structures weren't sought for themselves.", "rev-vdW-DF2": 3.3, "RPBE": 3.83, "BEEF-vdW": 3.65, "r²SCAN+rVV10": 4.0}, {"member": "Ni at 0.0 and 4.0 Å in Ni(111)", "BEEF-vdW": -1.12, "r²SCAN+rVV10": -1.08}, {"member": "Ni at 0.0 and 4.4 Å in δ-Ni₂Si(100)", "note": "The clean slab may be a magnet, as its test with spin gave no usable energy. The state at 0.0 Å isn't the lowest that was found. A structure with the guest over 2.4 Å from the site lies 0.08 eV lower, in rev-vdW-DF2 on the structures' mesh, and such structures weren't sought for themselves. The state at 3.8 Å has one of the film's atoms 1.2 Å off its site, so its energy includes that rearrangement.", "rev-vdW-DF2": 1.89, "RPBE": 2.29, "BEEF-vdW": 2.03, "r²SCAN+rVV10": 2.42}, {"member": "Ni at 0.0 and 5.2 Å in Ni(100)", "RPBE": -0.8, "BEEF-vdW": -1.17}, {"member": "Ni at 0.1 and 5.0 Å in NiSi(010)", "note": "At 0.1 Å the guest lies 1.3 Å off the site, beside or over the vacancy, rather than in it.", "rev-vdW-DF2": 2.68, "RPBE": 3.05, "BEEF-vdW": 2.75, "r²SCAN+rVV10": 3.16}, {"member": "Ni at 0.2 and 4.2 Å in NiAl(110)", "note": "At 0.2 Å the guest lies 1.5 Å off the site, beside or over the vacancy, rather than in it. The state at 2.1 Å isn't the lowest that was found. A structure with one of the film's atoms moved by over 1.5 Å lies 0.34 eV lower, in rev-vdW-DF2 on the structures' mesh, and such structures weren't sought for themselves.", "rev-vdW-DF2": 1.87, "RPBE": 2.25, "BEEF-vdW": 2.02, "r²SCAN+rVV10": 2.25}, {"member": "Ni at 0.3 and 4.0 Å in NiSi(111)", "note": "At 0.3 Å the guest lies 1.8 Å off the site, beside or over the vacancy, rather than in it. The state at 1.7 Å isn't the lowest that was found. A structure with the guest over 2.4 Å from the site lies 2.02 eV lower, in rev-vdW-DF2 on the structures' mesh, and such structures weren't sought for themselves. The state at 4.0 Å isn't the lowest that was found. A structure with one of the film's atoms moved by over 1.5 Å lies 1.53 eV lower, in rev-vdW-DF2 on the structures' mesh, and such structures weren't sought for themselves.", "rev-vdW-DF2": 2.44, "RPBE": 2.81, "BEEF-vdW": 2.53, "r²SCAN+rVV10": 2.86}, {"member": "Ni at 0.7 and 3.8 Å in NiSi₂(111)", "note": "At 0.7 Å the guest lies 2.2 Å off the site, beside or over the vacancy, rather than in it.", "rev-vdW-DF2": 3.27, "RPBE": 3.62, "BEEF-vdW": 3.39, "r²SCAN+rVV10": 4.25}, {"member": "Ni at 1.4 and 4.3 Å in NiAl(100)", "note": "The clean slab may be a magnet, as its test with spin gave no usable energy. The state at 1.4 Å isn't the lowest that was found. A structure with the guest over 2.4 Å from the site lies 3.29 eV lower, in rev-vdW-DF2 on the structures' mesh, and such structures weren't sought for themselves.", "rev-vdW-DF2": 1.91, "RPBE": 2.3, "BEEF-vdW": 2.07, "r²SCAN+rVV10": 2.35}, {"member": "Pt at 0.0 and 4.6 Å in Pt(111)", "rev-vdW-DF2": -0.9}, {"member": "Pt at 1.0 and 4.0 Å in PtSi(011)", "note": "At 1.0 Å the guest lies 2.0 Å off the site, beside or over the vacancy, rather than in it.", "rev-vdW-DF2": 2.28, "RPBE": 2.76, "BEEF-vdW": 2.38, "r²SCAN+rVV10": 2.87}, {"member": "Rh at 0.0 and 3.7 Å in Rh(100)"}, {"member": "Rh at 0.0 and 4.3 Å in Rh(111)"}, {"member": "Rh at 0.0 and 4.5 Å in Rh(211)", "RPBE": -0.3}, {"member": "Rh at 0.0 and 5.2 Å in Rh(110)"}, {"member": "Rh at 0.2 and 4.3 Å in RhAl(110)", "note": "At 0.2 Å the guest lies 1.7 Å off the site, beside or over the vacancy, rather than in it. The state at 2.3 Å isn't the lowest that was found. A structure with one of the film's atoms moved by over 1.5 Å lies 0.04 eV lower, in rev-vdW-DF2 on the structures' mesh, and such structures weren't sought for themselves.", "rev-vdW-DF2": 3.01, "RPBE": 3.43, "BEEF-vdW": 3.18, "r²SCAN+rVV10": 3.63}, {"member": "Rh at 0.5 and 3.3 Å in MnP-type RhSi(011)", "note": "At 0.5 Å the guest lies 1.6 Å off the site, beside or over the vacancy, rather than in it. The state at 0.5 Å isn't the lowest that was found. A structure with the guest over 2.4 Å from the site lies 0.11 eV lower, in rev-vdW-DF2 on the structures' mesh, and such structures weren't sought for themselves. The state at 0.8 Å isn't the lowest that was found. A structure with the guest over 2.4 Å from the site lies 0.24 eV lower, in rev-vdW-DF2 on the structures' mesh, and such structures weren't sought for themselves. The state at 3.3 Å has a whole plane of the film shifted sideways by 0.4 Å, so its energy may depend on the slab's size.", "rev-vdW-DF2": 2.11, "RPBE": 2.66, "BEEF-vdW": 2.43, "r²SCAN+rVV10": 2.7}, {"member": "Ru at 0.0 and 3.9 Å in Ru(10-15)", "rev-vdW-DF2": 0.0, "BEEF-vdW": 0.04}, {"member": "Ru at 0.0 and 4.2 Å in Ru(0001)", "rev-vdW-DF2": 0.04, "BEEF-vdW": 0.06}, {"member": "Ru at 0.0 and 4.2 Å in RuAl(110)"}, {"member": "Ru at 0.0 and 4.4 Å in Ru(10-11)", "rev-vdW-DF2": 0.0, "BEEF-vdW": 0.02}, {"member": "Ru at 0.0 and 4.6 Å in Ru(10-10)", "rev-vdW-DF2": 0.09}, {"member": "Ru at 0.2 and 4.2 Å in CsCl-type RuSi(110)", "note": "At 0.2 Å the guest lies 2.2 Å off the site, beside or over the vacancy, rather than in it. The state at 0.2 Å isn't the lowest that was found. A structure with the guest over 2.4 Å from the site lies 0.46 eV lower, in rev-vdW-DF2 on the structures' mesh, and such structures weren't sought for themselves. The state at 2.2 Å isn't the lowest that was found. A structure with one of the film's atoms moved by over 1.5 Å lies 0.74 eV lower, in rev-vdW-DF2 on the structures' mesh, and such structures weren't sought for themselves.", "rev-vdW-DF2": 3.45, "RPBE": 3.94, "BEEF-vdW": 3.7, "r²SCAN+rVV10": 4.43}, {"member": "Ru at 1.3 and 4.3 Å in RuAl(100)", "note": "The state at 1.3 Å isn't the lowest that was found."}, {"member": "Sc at 0.0 and 4.8 Å in ScSi(010)", "note": "At 0.0 Å the guest lies 1.7 Å off the site, beside or over the vacancy, rather than in it. The state at 0.0 Å isn't the lowest that was found.", "rev-vdW-DF2": 2.1, "RPBE": 2.48, "BEEF-vdW": 2.26, "r²SCAN+rVV10": 2.53}, {"member": "Sc at 0.2 and 4.9 Å in Al₃Sc(111)", "note": "At 0.2 Å the guest lies 0.9 Å off the site, beside or over the vacancy, rather than in it. At 4.9 Å the guest lies 0.8 Å off the site, beside or over the vacancy, rather than in it.", "rev-vdW-DF2": 2.09, "RPBE": 2.46, "BEEF-vdW": 2.34, "r²SCAN+rVV10": 2.68}, {"member": "Si at 0.0 and 3.2 Å in Mo₃Si(110)", "RPBE": 0.8}, {"member": "Si at 0.0 and 3.8 Å in CoSi₂(110)", "rev-vdW-DF2": -0.01}, {"member": "Si at 0.0 and 4.1 Å in NbSi₂(10-12)", "RPBE": -0.01, "r²SCAN+rVV10": -0.4}, {"member": "Si at 0.0 and 4.2 Å in CsCl-type RuSi(110)", "r²SCAN+rVV10": 1.0}, {"member": "Si at 0.0 and 4.2 Å in MnP-type RhSi(011)", "rev-vdW-DF2": -0.1, "RPBE": 0.4, "BEEF-vdW": 0.04, "r²SCAN+rVV10": 0.08}, {"member": "Si at 0.0 and 4.2 Å in TaSi₂(10-12)", "RPBE": 0.2}, {"member": "Si at 0.0 and 4.4 Å in C54-TiSi₂(111)"}, {"member": "Si at 0.0 and 4.4 Å in CoSi(100)", "note": "The clean slab may be a magnet, as its test with spin gave no usable energy."}, {"member": "Si at 0.0 and 4.4 Å in tetragonal MoSi₂(112)", "BEEF-vdW": 0.01, "r²SCAN+rVV10": 0.04}, {"member": "Si at 0.0 and 4.4 Å in tetragonal WSi₂(112)", "rev-vdW-DF2": -0.1}, {"member": "Si at 0.0 and 4.5 Å in IrSi(011)", "note": "The state at 4.5 Å has a whole plane of the film shifted sideways by 0.3 Å, so its energy may depend on the slab's size.", "rev-vdW-DF2": 0.1, "BEEF-vdW": 0.3}, {"member": "Si at 0.0 and 4.5 Å in hexagonal MoSi₂(10-11)", "rev-vdW-DF2": 0.04, "RPBE": 0.6}, {"member": "Si at 0.0 and 4.5 Å in tetragonal MoSi₂(110)", "rev-vdW-DF2": -0.07, "r²SCAN+rVV10": 0.2}, {"member": "Si at 0.0 and 4.6 Å in C54-TiSi₂(131)"}, {"member": "Si at 0.0 and 4.6 Å in NiSi₂(111)", "rev-vdW-DF2": -0.01}, {"member": "Si at 0.0 and 4.9 Å in NiSi(111)", "BEEF-vdW": -0.01, "r²SCAN+rVV10": 0.04}, {"member": "Si at 0.0 and 5.0 Å in NiSi(010)", "note": "The state at 1.6 Å isn't the lowest that was found. A structure with one of the film's atoms moved by over 1.5 Å lies 0.16 eV lower, in rev-vdW-DF2 on the structures' mesh, and such structures weren't sought for themselves.", "BEEF-vdW": 0.02, "r²SCAN+rVV10": 0.06}, {"member": "Si at 0.0 and 5.0 Å in TiSi(210)", "RPBE": 0.0}, {"member": "Si at 0.0 and 5.1 Å in PtSi(011)", "note": "The state at 1.9 Å isn't the lowest that was found. A structure with the guest over 2.4 Å from the site lies 0.17 eV lower, in rev-vdW-DF2 on the structures' mesh, and such structures weren't sought for themselves."}, {"member": "Si at 0.0 and 5.1 Å in Ti₅Si₃(0001)", "RPBE": -0.68}, {"member": "Si at 0.0 and 5.4 Å in C49-TiSi₂(021)", "RPBE": -0.02}, {"member": "Si at 0.0 and 5.6 Å in ZrSi₂(021)"}, {"member": "Si at 0.0 and 6.1 Å in CoSi₂(111)", "rev-vdW-DF2": -0.04, "r²SCAN+rVV10": 0.1}, {"member": "Si at 0.4 and 5.4 Å in ScSi(010)", "rev-vdW-DF2": -1.14}, {"member": "Si at 0.6 and 3.5 Å in δ-Ni₂Si(100)", "note": "At 0.6 Å the guest lies 0.8 Å off the site, beside or over the vacancy, rather than in it. The clean slab may be a magnet, as its test with spin gave no usable energy. The state at 3.1 Å may be a magnet, as its test with spin gave no usable energy.", "BEEF-vdW": 0.4}, {"member": "Ta at 0.6 and 3.7 Å in ε-TaN(10-11)", "note": "At 0.6 Å the guest lies 1.1 Å off the site, beside or over the vacancy, rather than in it. The state at 0.6 Å isn't the lowest that was found. A structure with the guest over 2.4 Å from the site lies 0.28 eV lower, in rev-vdW-DF2 on the structures' mesh, and such structures weren't sought for themselves. The state at 0.9 Å isn't the lowest that was found. A structure with one of the film's atoms moved by over 1.5 Å lies 0.47 eV lower, in rev-vdW-DF2 on the structures' mesh, and such structures weren't sought for themselves. The state at 3.7 Å isn't the lowest that was found. A structure with one of the film's atoms moved by over 1.5 Å lies 0.68 eV lower, in rev-vdW-DF2 on the structures' mesh, and such structures weren't sought for themselves.", "rev-vdW-DF2": 4.96, "RPBE": 5.18, "BEEF-vdW": 4.88, "r²SCAN+rVV10": 5.7}, {"member": "Ta at 0.8 and 4.2 Å in TaSi₂(10-12)", "note": "At 0.8 Å the guest lies 2.2 Å off the site, beside or over the vacancy, rather than in it. The state at 1.2 Å isn't the lowest that was found. A structure with the guest over 2.4 Å from the site lies 0.79 eV lower, in rev-vdW-DF2 on the structures' mesh, and such structures weren't sought for themselves. The state at 3.3 Å isn't the lowest that was found. A structure with one of the film's atoms moved by over 1.5 Å lies 0.91 eV lower, in rev-vdW-DF2 on the structures' mesh, and such structures weren't sought for themselves. The state at 4.2 Å isn't the lowest that was found. A structure with one of the film's atoms moved by over 1.5 Å lies 0.28 eV lower, in rev-vdW-DF2 on the structures' mesh, and such structures weren't sought for themselves.", "rev-vdW-DF2": 3.34, "RPBE": 3.86, "BEEF-vdW": 3.71, "r²SCAN+rVV10": 4.08}, {"member": "Ta at 1.3 and 4.0 Å in Al₃Ta(110)", "note": "At 1.3 Å the guest lies 1.6 Å off the site, beside or over the vacancy, rather than in it. At 4.0 Å the guest lies 1.3 Å off the site, beside or over the vacancy, rather than in it.", "RPBE": 1.82, "BEEF-vdW": 1.64, "r²SCAN+rVV10": 2.0}, {"member": "Ti at 0.0 and 4.5 Å in Ti(0001)", "note": "The clean slab is 0.02 eV lower with spin in rev-vdW-DF2, with a moment of 5.1 μB. Every method's energy includes that gain, and the structure wasn't relaxed with it. The state at 2.2 Å is 0.02 eV lower with spin in rev-vdW-DF2, with a moment of 5.7 μB. Every method's energy includes that gain, and the structure wasn't relaxed with it.", "rev-vdW-DF2": -2.72, "RPBE": -1.96, "BEEF-vdW": -2.38, "r²SCAN+rVV10": -2.65}, {"member": "Ti at 0.0 and 4.6 Å in C54-TiSi₂(131)", "note": "The state at 0.0 Å isn't the lowest that was found. A structure with the guest over 2.4 Å from the site lies 0.29 eV lower, in rev-vdW-DF2 on the structures' mesh, and such structures weren't sought for themselves. The state at 0.6 Å isn't the lowest that was found. A structure with the guest over 2.4 Å from the site lies 0.23 eV lower, in rev-vdW-DF2 on the structures' mesh, and such structures weren't sought for themselves. The state at 2.8 Å isn't the lowest that was found. A structure with one of the film's atoms moved by over 1.5 Å lies 0.33 eV lower, in rev-vdW-DF2 on the structures' mesh, and such structures weren't sought for themselves.", "rev-vdW-DF2": 3.09, "RPBE": 3.52, "BEEF-vdW": 3.4, "r²SCAN+rVV10": 3.72}, {"member": "Ti at 0.2 and 4.2 Å in TiN(100)", "note": "At 0.2 Å the guest lies 1.7 Å off the site, beside or over the vacancy, rather than in it. The state at 0.2 Å may be a magnet, as its test with spin gave no usable energy.", "rev-vdW-DF2": 5.99, "RPBE": 6.18, "BEEF-vdW": 5.91, "r²SCAN+rVV10": 6.67}, {"member": "Ti at 0.2 and 5.1 Å in Ti₅Si₃(0001)", "note": "At 5.1 Å the guest lies 1.7 Å off the site, beside or over the vacancy, rather than in it. The state at 0.2 Å has a whole plane of the film shifted sideways by 0.3 Å, so its energy may depend on the slab's size.", "rev-vdW-DF2": 0.9}, {"member": "Ti at 0.4 and 5.1 Å in TiSi(210)", "rev-vdW-DF2": 3.04, "RPBE": 3.46, "BEEF-vdW": 3.27, "r²SCAN+rVV10": 3.66}, {"member": "Ti at 1.0 and 4.5 Å in C49-TiSi₂(021)", "note": "At 1.0 Å the guest lies 2.0 Å off the site, beside or over the vacancy, rather than in it. At 4.5 Å the guest lies 0.8 Å off the site, beside or over the vacancy, rather than in it. The state at 1.3 Å isn't the lowest that was found. A structure with the guest over 2.4 Å from the site lies 0.34 eV lower, in rev-vdW-DF2 on the structures' mesh, and such structures weren't sought for themselves. The state at 4.5 Å isn't the lowest that was found. A structure with one of the film's atoms moved by over 1.5 Å lies 0.76 eV lower, in rev-vdW-DF2 on the structures' mesh, and such structures weren't sought for themselves.", "rev-vdW-DF2": 3.55, "RPBE": 3.95, "BEEF-vdW": 3.85, "r²SCAN+rVV10": 4.16}, {"member": "Ti at 1.0 and 4.7 Å in C54-TiSi₂(111)", "note": "At 1.0 Å the guest lies 1.9 Å off the site, beside or over the vacancy, rather than in it. The state at 1.8 Å isn't the lowest that was found. A structure with the guest over 2.4 Å from the site lies 0.35 eV lower, in rev-vdW-DF2 on the structures' mesh, and such structures weren't sought for themselves.", "rev-vdW-DF2": 3.41, "RPBE": 3.85, "BEEF-vdW": 3.7, "r²SCAN+rVV10": 4.09}, {"member": "Ti at 1.3 and 4.0 Å in Al₃Ti(110)", "note": "At 1.3 Å the guest lies 1.6 Å off the site, beside or over the vacancy, rather than in it. At 4.0 Å the guest lies 1.3 Å off the site, beside or over the vacancy, rather than in it."}, {"member": "Ti at 1.3 and 4.2 Å in γ-TiAl(110)"}, {"member": "W at 0.0 and 4.4 Å in W(110)"}, {"member": "W at 0.0 and 4.6 Å in W(100)", "note": "The state at 0.0 Å isn't the lowest that was found. A structure with the guest over 2.4 Å from the site lies 0.56 eV lower, in rev-vdW-DF2 on the structures' mesh, and such structures weren't sought for themselves. The state at 1.5 Å isn't the lowest that was found.", "rev-vdW-DF2": 1.26, "RPBE": 1.82, "BEEF-vdW": 1.5, "r²SCAN+rVV10": 1.62}, {"member": "W at 1.2 and 5.1 Å in tetragonal WSi₂(112)", "note": "The state at 3.1 Å isn't the lowest that was found. A structure with one of the film's atoms moved by over 1.5 Å lies 0.58 eV lower, in rev-vdW-DF2 on the structures' mesh, and such structures weren't sought for themselves.", "rev-vdW-DF2": 3.35, "RPBE": 3.89, "BEEF-vdW": 3.7, "r²SCAN+rVV10": 4.33}, {"member": "Zr at 1.1 and 4.6 Å in ZrSi₂(021)", "note": "At 1.1 Å the guest lies 0.8 Å off the site, beside or over the vacancy, rather than in it. The state at 1.1 Å isn't the lowest that was found. A structure with one of the film's atoms moved by over 1.5 Å lies 0.43 eV lower, in rev-vdW-DF2 on the structures' mesh, and such structures weren't sought for themselves. The state at 4.6 Å isn't the lowest that was found. A structure with one of the film's atoms moved by over 1.5 Å lies 0.32 eV lower, in rev-vdW-DF2 on the structures' mesh, and such structures weren't sought for themselves.", "rev-vdW-DF2": 3.39, "RPBE": 3.8, "BEEF-vdW": 3.62, "r²SCAN+rVV10": 3.97}]}, {"quantity": "the energy at the outer site over that at the inner, in eV", "methods_and_checks": ["Plane-wave PAW DFT in VASP 6.6.1, with its usual datasets at 450 eV. rev-vdW-DF2 made the structures, from the proposals of the learned potential PET-MAD. RPBE, BEEF-vdW and r²SCAN+rVV10 are single points on those, with all lengths scaled to each one's own lattice. The face is an ideal one, in a small cell with no other defect, and energies are electronic unless they say otherwise. The outer site is that element's outermost, and the inner one the deepest that was calculated on the same sublattice, each with its depth under the face's outermost atoms. B, C, N, O, P, S, the halogens, Ga, As, In and Sb are counted from their hydrides less H2, H from H2, Mn from its free atom, and the rest from their solids. Our check against measurements, mostly quoted ones, had only lone atoms in pure metals, with no halogen and only two on a lattice site. It added the interstitials' zero-point energies. For the deepest H's energy against the enthalpy of solution in the bulk, in 14 cases (H), rev-vdW-DF2 was off by a mean 0.11 eV (24% of their mean size), and by 21% in the changes between them, which met our mark. The first figure is 42% in RPBE, 52% in BEEF-vdW and 23% in r²SCAN+rVV10. For the face's state against the deepest, beside the enthalpy of segregation, in 15 cases (C, S, Si and H), rev-vdW-DF2 was off by a mean 0.29 eV (23% of their mean size), and by 56% in the changes between them, which missed our mark. The first figure is 25% in RPBE, 25% in BEEF-vdW and 30% in r²SCAN+rVV10. Those on a lattice site were off by 0.70 eV (50%) and 0.75 eV (79%), against measurements that we had marked beforehand as weak."], "members": [{"member": "Al at 0.0 and 4.1 Å in CoAl(110)", "rev-vdW-DF2": -1.58, "RPBE": -1.62, "BEEF-vdW": -1.66, "r²SCAN+rVV10": -1.88}, {"member": "Al at 0.0 and 4.2 Å in NiAl(110)", "rev-vdW-DF2": -1.45, "RPBE": -1.5, "BEEF-vdW": -1.53, "r²SCAN+rVV10": -1.62}, {"member": "Al at 0.0 and 4.2 Å in RuAl(110)"}, {"member": "Al at 0.0 and 4.3 Å in RhAl(110)", "rev-vdW-DF2": -2.11, "RPBE": -2.13, "BEEF-vdW": -2.17, "r²SCAN+rVV10": -2.35}, {"member": "Al at 0.0 and 4.4 Å in IrAl(110)", "rev-vdW-DF2": -2.59, "RPBE": -2.61, "BEEF-vdW": -2.66, "r²SCAN+rVV10": -2.95}, {"member": "Al at 0.0 and 4.7 Å in Al(111)", "BEEF-vdW": -0.55, "r²SCAN+rVV10": -0.55}, {"member": "Al at 0.0 and 4.7 Å in θ-CuAl₂(001)", "note": "The state at 2.3 Å isn't the lowest that was found. A structure with the guest over 2.4 Å from the site lies 0.16 eV lower, in rev-vdW-DF2 on the structures' mesh, and such structures weren't sought for themselves."}, {"member": "Al at 0.0 and 4.9 Å in Al₃Sc(111)", "note": "The state at 0.0 Å may be a magnet, as its test with spin gave no usable energy.", "r²SCAN+rVV10": -1.0}, {"member": "Al at 0.0 and 5.3 Å in Al₃Ta(110)", "RPBE": -1.31, "r²SCAN+rVV10": -1.38}, {"member": "Al at 0.0 and 5.4 Å in Al₃Ti(110)", "r²SCAN+rVV10": -0.83}, {"member": "Al at 0.0 and 5.5 Å in γ-TiAl(110)", "BEEF-vdW": -0.98, "r²SCAN+rVV10": -0.93}, {"member": "Al at 0.0 and 5.7 Å in NiAl(100)", "note": "The clean slab may be a magnet, as its test with spin gave no usable energy. The state at 0.0 Å isn't the lowest that was found. A structure with the guest over 2.4 Å from the site lies 0.51 eV lower, in rev-vdW-DF2 on the structures' mesh, and such structures weren't sought for themselves. The state at 5.7 Å may be a magnet, as its test with spin gave no usable energy.", "rev-vdW-DF2": -1.78, "RPBE": -1.84, "BEEF-vdW": -1.89, "r²SCAN+rVV10": -1.88}, {"member": "Al at 0.0 and 5.8 Å in RuAl(100)", "BEEF-vdW": -0.59}, {"member": "Co at 0.0 and 3.8 Å in CoSi₂(110)", "note": "The state at 1.9 Å isn't the lowest that was found. A structure with one of the film's atoms moved by over 1.5 Å lies 0.55 eV lower, in rev-vdW-DF2 on the structures' mesh, and such structures weren't sought for themselves.", "rev-vdW-DF2": -2.2, "RPBE": -2.03, "BEEF-vdW": -2.13, "r²SCAN+rVV10": -2.29}, {"member": "Co at 0.0 and 4.0 Å in Co(0001)", "rev-vdW-DF2": -1.46, "RPBE": -1.39, "BEEF-vdW": -1.38, "r²SCAN+rVV10": -1.63}, {"member": "Co at 0.1 and 4.3 Å in CoSi(100)", "note": "The clean slab may be a magnet, as its test with spin gave no usable energy. The state at 0.1 Å isn't the lowest that was found. A structure with the guest over 2.4 Å from the site lies 0.49 eV lower, in rev-vdW-DF2 on the structures' mesh, and such structures weren't sought for themselves. The state at 3.0 Å isn't the lowest that was found. A structure with one of the film's atoms moved by over 1.5 Å lies 1.83 eV lower, in rev-vdW-DF2 on the structures' mesh, and such structures weren't sought for themselves.", "rev-vdW-DF2": -4.06, "RPBE": -3.91, "BEEF-vdW": -4.0, "r²SCAN+rVV10": -4.52}, {"member": "Co at 0.2 and 4.1 Å in CoAl(110)", "note": "At 0.2 Å the guest lies 2.3 Å off the site, beside or over the vacancy, rather than in it. The state at 2.1 Å isn't the lowest that was found. A structure with one of the film's atoms moved by over 1.5 Å lies 1.39 eV lower, in rev-vdW-DF2 on the structures' mesh, and such structures weren't sought for themselves.", "rev-vdW-DF2": -3.21, "RPBE": -3.09, "BEEF-vdW": -3.14, "r²SCAN+rVV10": -3.65}, {"member": "Co at 0.7 and 3.8 Å in CoSi₂(111)", "note": "At 0.7 Å the guest lies 2.0 Å off the site, beside or over the vacancy, rather than in it.", "RPBE": -1.23, "BEEF-vdW": -1.39, "r²SCAN+rVV10": -1.25}, {"member": "Cu at 0.0 and 3.7 Å in Cu(110)", "r²SCAN+rVV10": -1.58}, {"member": "Cu at 0.0 and 4.1 Å in Cu(111)", "r²SCAN+rVV10": -1.31}, {"member": "Cu at 0.0 and 5.4 Å in Cu(100)", "rev-vdW-DF2": -0.98, "BEEF-vdW": -0.82}, {"member": "Cu at 1.0 and 3.5 Å in θ-CuAl₂(001)", "note": "At 1.0 Å the guest lies 2.3 Å off the site, beside or over the vacancy, rather than in it.", "rev-vdW-DF2": -1.65, "RPBE": -1.74, "BEEF-vdW": -1.76, "r²SCAN+rVV10": -2.05}, {"member": "Ir at 0.0 and 3.8 Å in Ir(100)", "note": "At 0.0 Å the guest lies 2.4 Å off the site, beside or over the vacancy, rather than in it. The state at 1.8 Å isn't the lowest that was found. A structure with one of the film's atoms moved by over 1.5 Å lies 0.15 eV lower, in rev-vdW-DF2 on the structures' mesh, and such structures weren't sought for themselves.", "rev-vdW-DF2": -3.08, "RPBE": -3.14, "BEEF-vdW": -3.0, "r²SCAN+rVV10": -3.43}, {"member": "Ir at 0.0 and 4.4 Å in Ir(111)", "note": "At 0.0 Å the guest lies 1.0 Å off the site, beside or over the vacancy, rather than in it.", "rev-vdW-DF2": -1.83, "RPBE": -1.75, "BEEF-vdW": -1.73, "r²SCAN+rVV10": -1.91}, {"member": "Ir at 0.0 and 4.6 Å in Ir(211)", "note": "The state at 0.7 Å isn't the lowest that was found. A structure with the guest over 2.4 Å from the site lies 0.82 eV lower, in rev-vdW-DF2 on the structures' mesh, and such structures weren't sought for themselves.", "rev-vdW-DF2": -3.4, "RPBE": -3.23, "BEEF-vdW": -3.22, "r²SCAN+rVV10": -3.58}, {"member": "Ir at 0.3 and 4.4 Å in IrAl(110)", "note": "At 0.3 Å the guest lies 2.1 Å off the site, beside or over the vacancy, rather than in it.", "rev-vdW-DF2": -2.67, "RPBE": -2.65, "BEEF-vdW": -2.63, "r²SCAN+rVV10": -3.08}, {"member": "Ir at 0.6 and 3.5 Å in IrSi(011)", "note": "At 0.6 Å the guest lies 1.6 Å off the site, beside or over the vacancy, rather than in it. The state at 0.8 Å isn't the lowest that was found. A structure with the guest over 2.4 Å from the site lies 0.24 eV lower, in rev-vdW-DF2 on the structures' mesh, and such structures weren't sought for themselves. The state at 3.5 Å has a whole plane of the film shifted sideways by 0.4 Å, so its energy may depend on the slab's size.", "rev-vdW-DF2": -1.53, "RPBE": -1.47, "BEEF-vdW": -1.56, "r²SCAN+rVV10": -1.72}, {"member": "Mo at 0.0 and 4.0 Å in Mo(321)", "rev-vdW-DF2": -2.92, "RPBE": -2.96, "BEEF-vdW": -2.94, "r²SCAN+rVV10": -3.25}, {"member": "Mo at 0.0 and 4.4 Å in Mo(110)", "rev-vdW-DF2": -2.12, "RPBE": -2.12, "BEEF-vdW": -2.13, "r²SCAN+rVV10": -2.33}, {"member": "Mo at 0.0 and 4.6 Å in Mo(100)", "note": "The state at 0.0 Å may be a magnet, as its test with spin gave no usable energy. The state at 0.0 Å isn't the lowest that was found. A structure with the guest over 2.4 Å from the site lies 0.11 eV lower, in rev-vdW-DF2 on the structures' mesh, and such structures weren't sought for themselves.", "rev-vdW-DF2": -2.76, "RPBE": -2.75, "BEEF-vdW": -2.76, "r²SCAN+rVV10": -2.93}, {"member": "Mo at 0.0 and 5.2 Å in Mo(111)", "rev-vdW-DF2": -2.86, "RPBE": -2.83, "BEEF-vdW": -2.87, "r²SCAN+rVV10": -3.08}, {"member": "Mo at 0.1 and 4.6 Å in tetragonal MoSi₂(110)", "note": "At 0.1 Å the guest lies 1.8 Å off the site, beside or over the vacancy, rather than in it. The state at 0.1 Å isn't the lowest that was found. A structure with the guest over 2.4 Å from the site lies 0.60 eV lower, in rev-vdW-DF2 on the structures' mesh, and such structures weren't sought for themselves. The state at 2.3 Å isn't the lowest that was found. A structure with one of the film's atoms moved by over 1.5 Å lies 0.21 eV lower, in rev-vdW-DF2 on the structures' mesh, and such structures weren't sought for themselves.", "rev-vdW-DF2": -3.94, "RPBE": -3.98, "BEEF-vdW": -4.1, "r²SCAN+rVV10": -4.48}, {"member": "Mo at 0.6 and 4.1 Å in Mo₃Si(110)", "note": "At 0.6 Å the guest lies 2.3 Å off the site, beside or over the vacancy, rather than in it.", "rev-vdW-DF2": -1.2, "RPBE": -1.17, "BEEF-vdW": -1.16}, {"member": "Mo at 1.1 and 5.0 Å in tetragonal MoSi₂(112)", "note": "At 1.1 Å the guest lies 2.3 Å off the site, beside or over the vacancy, rather than in it. The state at 1.1 Å isn't the lowest that was found. A structure with the guest over 2.4 Å from the site lies 0.25 eV lower, in rev-vdW-DF2 on the structures' mesh, and such structures weren't sought for themselves.", "rev-vdW-DF2": -2.4, "RPBE": -2.48, "BEEF-vdW": -2.55, "r²SCAN+rVV10": -2.98}, {"member": "Mo at 1.2 and 4.6 Å in hexagonal MoSi₂(10-11)", "note": "At 1.2 Å the guest lies 2.0 Å off the site, beside or over the vacancy, rather than in it. The state at 1.2 Å has one of the film's atoms 1.4 Å off its site, so its energy includes that rearrangement. The state at 1.2 Å isn't the lowest that was found. A structure with the guest over 2.4 Å from the site lies 0.06 eV lower, in rev-vdW-DF2 on the structures' mesh, and such structures weren't sought for themselves. The state at 1.7 Å isn't the lowest that was found. A structure with the guest over 2.4 Å from the site lies 0.37 eV lower, in rev-vdW-DF2 on the structures' mesh, and such structures weren't sought for themselves. The state at 2.4 Å isn't the lowest that was found. A structure with one of the film's atoms moved by over 1.5 Å lies 2.51 eV lower, in rev-vdW-DF2 on the structures' mesh, and such structures weren't sought for themselves.", "rev-vdW-DF2": -3.1, "RPBE": -3.14, "BEEF-vdW": -3.19, "r²SCAN+rVV10": -3.51}, {"member": "N at 0.0 and 4.3 Å in TiN(100)", "note": "At 0.0 Å the guest lies 1.3 Å off the site, beside or over the vacancy, rather than in it. The state at 4.3 Å may be a magnet, as its test with spin gave no usable energy.", "rev-vdW-DF2": -5.33, "RPBE": -5.19, "BEEF-vdW": -5.22, "r²SCAN+rVV10": -5.59}, {"member": "N at 0.0 and 4.8 Å in ε-TaN(10-11)", "note": "At 0.0 Å the guest lies 0.9 Å off the site, beside or over the vacancy, rather than in it. The state at 0.0 Å isn't the lowest that was found. A structure with the guest over 2.4 Å from the site lies 0.38 eV lower, in rev-vdW-DF2 on the structures' mesh, and such structures weren't sought for themselves.", "rev-vdW-DF2": -5.1, "RPBE": -4.85, "BEEF-vdW": -4.97, "r²SCAN+rVV10": -5.26}, {"member": "Nb at 0.0 and 4.6 Å in Nb(110)", "RPBE": -0.9, "BEEF-vdW": -0.9}, {"member": "Nb at 0.7 and 4.1 Å in NbSi₂(10-12)", "note": "At 0.7 Å the guest lies 2.2 Å off the site, beside or over the vacancy, rather than in it. The state at 1.2 Å isn't the lowest that was found. A structure with one of the film's atoms moved by over 1.5 Å lies 0.42 eV lower, in rev-vdW-DF2 on the structures' mesh, and such structures weren't sought for themselves. The state at 3.3 Å isn't the lowest that was found. A structure with one of the film's atoms moved by over 1.5 Å lies 0.64 eV lower, in rev-vdW-DF2 on the structures' mesh, and such structures weren't sought for themselves. The state at 4.1 Å isn't the lowest that was found. A structure with one of the film's atoms moved by over 1.5 Å lies 0.19 eV lower, in rev-vdW-DF2 on the structures' mesh, and such structures weren't sought for themselves.", "rev-vdW-DF2": -2.57, "RPBE": -2.69, "BEEF-vdW": -2.84, "r²SCAN+rVV10": -2.99}, {"member": "Ni at 0.0 and 4.0 Å in Ni(111)", "BEEF-vdW": -1.08}, {"member": "Ni at 0.0 and 4.4 Å in δ-Ni₂Si(100)", "note": "The clean slab may be a magnet, as its test with spin gave no usable energy. The state at 0.0 Å isn't the lowest that was found. A structure with the guest over 2.4 Å from the site lies 0.08 eV lower, in rev-vdW-DF2 on the structures' mesh, and such structures weren't sought for themselves. The state at 3.8 Å has one of the film's atoms 1.2 Å off its site, so its energy includes that rearrangement.", "rev-vdW-DF2": -2.94, "RPBE": -2.87, "BEEF-vdW": -2.98, "r²SCAN+rVV10": -3.43}, {"member": "Ni at 0.0 and 5.2 Å in Ni(100)", "rev-vdW-DF2": -1.24, "RPBE": -1.17, "BEEF-vdW": -1.14}, {"member": "Ni at 0.1 and 5.0 Å in NiSi(010)", "note": "At 0.1 Å the guest lies 1.3 Å off the site, beside or over the vacancy, rather than in it.", "rev-vdW-DF2": -3.26, "RPBE": -3.14, "BEEF-vdW": -3.2, "r²SCAN+rVV10": -3.67}, {"member": "Ni at 0.2 and 4.2 Å in NiAl(110)", "note": "At 0.2 Å the guest lies 1.5 Å off the site, beside or over the vacancy, rather than in it. The state at 2.1 Å isn't the lowest that was found. A structure with one of the film's atoms moved by over 1.5 Å lies 0.34 eV lower, in rev-vdW-DF2 on the structures' mesh, and such structures weren't sought for themselves.", "rev-vdW-DF2": -2.46, "RPBE": -2.38, "BEEF-vdW": -2.42, "r²SCAN+rVV10": -2.74}, {"member": "Ni at 0.3 and 4.0 Å in NiSi(111)", "note": "At 0.3 Å the guest lies 1.8 Å off the site, beside or over the vacancy, rather than in it. The state at 1.7 Å isn't the lowest that was found. A structure with the guest over 2.4 Å from the site lies 2.02 eV lower, in rev-vdW-DF2 on the structures' mesh, and such structures weren't sought for themselves. The state at 4.0 Å isn't the lowest that was found. A structure with one of the film's atoms moved by over 1.5 Å lies 1.53 eV lower, in rev-vdW-DF2 on the structures' mesh, and such structures weren't sought for themselves.", "rev-vdW-DF2": -2.84, "RPBE": -2.83, "BEEF-vdW": -2.89, "r²SCAN+rVV10": -3.17}, {"member": "Ni at 0.7 and 3.8 Å in NiSi₂(111)", "note": "At 0.7 Å the guest lies 2.2 Å off the site, beside or over the vacancy, rather than in it.", "rev-vdW-DF2": -2.86, "RPBE": -2.8, "BEEF-vdW": -2.96, "r²SCAN+rVV10": -3.59}, {"member": "Ni at 1.4 and 4.3 Å in NiAl(100)", "note": "The clean slab may be a magnet, as its test with spin gave no usable energy. The state at 1.4 Å isn't the lowest that was found. A structure with the guest over 2.4 Å from the site lies 3.29 eV lower, in rev-vdW-DF2 on the structures' mesh, and such structures weren't sought for themselves."}, {"member": "Pt at 0.0 and 4.6 Å in Pt(111)"}, {"member": "Pt at 1.0 and 4.0 Å in PtSi(011)", "note": "At 1.0 Å the guest lies 2.0 Å off the site, beside or over the vacancy, rather than in it.", "rev-vdW-DF2": -1.76, "RPBE": -1.71, "BEEF-vdW": -1.73, "r²SCAN+rVV10": -2.05}, {"member": "Rh at 0.0 and 3.7 Å in Rh(100)", "rev-vdW-DF2": -1.65, "RPBE": -1.51, "BEEF-vdW": -1.47, "r²SCAN+rVV10": -1.75}, {"member": "Rh at 0.0 and 4.3 Å in Rh(111)", "rev-vdW-DF2": -1.46, "RPBE": -1.35, "BEEF-vdW": -1.31, "r²SCAN+rVV10": -1.54}, {"member": "Rh at 0.0 and 4.5 Å in Rh(211)", "rev-vdW-DF2": -2.39, "RPBE": -2.22, "BEEF-vdW": -2.14, "r²SCAN+rVV10": -2.54}, {"member": "Rh at 0.0 and 5.2 Å in Rh(110)", "rev-vdW-DF2": -2.01, "RPBE": -1.84, "BEEF-vdW": -1.78, "r²SCAN+rVV10": -2.1}, {"member": "Rh at 0.2 and 4.3 Å in RhAl(110)", "note": "At 0.2 Å the guest lies 1.7 Å off the site, beside or over the vacancy, rather than in it. The state at 2.3 Å isn't the lowest that was found. A structure with one of the film's atoms moved by over 1.5 Å lies 0.04 eV lower, in rev-vdW-DF2 on the structures' mesh, and such structures weren't sought for themselves.", "rev-vdW-DF2": -2.51, "RPBE": -2.42, "BEEF-vdW": -2.42, "r²SCAN+rVV10": -2.84}, {"member": "Rh at 0.5 and 3.3 Å in MnP-type RhSi(011)", "note": "At 0.5 Å the guest lies 1.6 Å off the site, beside or over the vacancy, rather than in it. The state at 0.5 Å isn't the lowest that was found. A structure with the guest over 2.4 Å from the site lies 0.11 eV lower, in rev-vdW-DF2 on the structures' mesh, and such structures weren't sought for themselves. The state at 0.8 Å isn't the lowest that was found. A structure with the guest over 2.4 Å from the site lies 0.24 eV lower, in rev-vdW-DF2 on the structures' mesh, and such structures weren't sought for themselves. The state at 3.3 Å has a whole plane of the film shifted sideways by 0.4 Å, so its energy may depend on the slab's size.", "rev-vdW-DF2": -1.39, "BEEF-vdW": -1.43, "r²SCAN+rVV10": -1.6}, {"member": "Ru at 0.0 and 3.9 Å in Ru(10-15)", "rev-vdW-DF2": -3.2, "RPBE": -3.06, "BEEF-vdW": -3.02, "r²SCAN+rVV10": -3.4}, {"member": "Ru at 0.0 and 4.2 Å in Ru(0001)", "rev-vdW-DF2": -2.27, "RPBE": -2.17, "BEEF-vdW": -2.14, "r²SCAN+rVV10": -2.41}, {"member": "Ru at 0.0 and 4.2 Å in RuAl(110)", "rev-vdW-DF2": -2.15, "RPBE": -2.01, "BEEF-vdW": -2.03, "r²SCAN+rVV10": -2.25}, {"member": "Ru at 0.0 and 4.4 Å in Ru(10-11)", "rev-vdW-DF2": -2.6, "RPBE": -2.46, "BEEF-vdW": -2.42, "r²SCAN+rVV10": -2.74}, {"member": "Ru at 0.0 and 4.6 Å in Ru(10-10)", "rev-vdW-DF2": -2.71, "RPBE": -2.57, "BEEF-vdW": -2.55, "r²SCAN+rVV10": -2.86}, {"member": "Ru at 0.2 and 4.2 Å in CsCl-type RuSi(110)", "note": "At 0.2 Å the guest lies 2.2 Å off the site, beside or over the vacancy, rather than in it. The state at 0.2 Å isn't the lowest that was found. A structure with the guest over 2.4 Å from the site lies 0.46 eV lower, in rev-vdW-DF2 on the structures' mesh, and such structures weren't sought for themselves. The state at 2.2 Å isn't the lowest that was found. A structure with one of the film's atoms moved by over 1.5 Å lies 0.74 eV lower, in rev-vdW-DF2 on the structures' mesh, and such structures weren't sought for themselves.", "rev-vdW-DF2": -3.0, "RPBE": -2.97, "BEEF-vdW": -2.96, "r²SCAN+rVV10": -3.56}, {"member": "Ru at 1.3 and 4.3 Å in RuAl(100)", "note": "The state at 1.3 Å isn't the lowest that was found.", "BEEF-vdW": 0.8, "r²SCAN+rVV10": 1.0}, {"member": "Sc at 0.0 and 4.8 Å in ScSi(010)", "note": "At 0.0 Å the guest lies 1.7 Å off the site, beside or over the vacancy, rather than in it. The state at 0.0 Å isn't the lowest that was found.", "rev-vdW-DF2": -1.17}, {"member": "Sc at 0.2 and 4.9 Å in Al₃Sc(111)", "note": "At 0.2 Å the guest lies 0.9 Å off the site, beside or over the vacancy, rather than in it. At 4.9 Å the guest lies 0.8 Å off the site, beside or over the vacancy, rather than in it.", "rev-vdW-DF2": -1.26}, {"member": "Si at 0.0 and 3.2 Å in Mo₃Si(110)", "rev-vdW-DF2": -1.74, "RPBE": -1.82, "BEEF-vdW": -1.84, "r²SCAN+rVV10": -1.87}, {"member": "Si at 0.0 and 3.8 Å in CoSi₂(110)", "rev-vdW-DF2": -1.14, "RPBE": -1.16}, {"member": "Si at 0.0 and 4.1 Å in NbSi₂(10-12)", "rev-vdW-DF2": -1.08}, {"member": "Si at 0.0 and 4.2 Å in CsCl-type RuSi(110)", "rev-vdW-DF2": -1.26, "RPBE": -1.33, "r²SCAN+rVV10": -1.52}, {"member": "Si at 0.0 and 4.2 Å in MnP-type RhSi(011)"}, {"member": "Si at 0.0 and 4.2 Å in TaSi₂(10-12)", "RPBE": -1.28, "BEEF-vdW": -1.31}, {"member": "Si at 0.0 and 4.4 Å in C54-TiSi₂(111)"}, {"member": "Si at 0.0 and 4.4 Å in CoSi(100)", "note": "The clean slab may be a magnet, as its test with spin gave no usable energy.", "RPBE": -1.53, "BEEF-vdW": -1.57, "r²SCAN+rVV10": -1.63}, {"member": "Si at 0.0 and 4.4 Å in tetragonal MoSi₂(112)", "rev-vdW-DF2": -1.13, "RPBE": -1.24, "BEEF-vdW": -1.28, "r²SCAN+rVV10": -1.26}, {"member": "Si at 0.0 and 4.4 Å in tetragonal WSi₂(112)", "RPBE": -1.39, "BEEF-vdW": -1.43}, {"member": "Si at 0.0 and 4.5 Å in IrSi(011)", "note": "The state at 4.5 Å has a whole plane of the film shifted sideways by 0.3 Å, so its energy may depend on the slab's size.", "rev-vdW-DF2": -0.9, "RPBE": -0.93}, {"member": "Si at 0.0 and 4.5 Å in hexagonal MoSi₂(10-11)", "rev-vdW-DF2": -1.56, "RPBE": -1.67, "BEEF-vdW": -1.72, "r²SCAN+rVV10": -1.72}, {"member": "Si at 0.0 and 4.5 Å in tetragonal MoSi₂(110)", "rev-vdW-DF2": -0.67}, {"member": "Si at 0.0 and 4.6 Å in C54-TiSi₂(131)", "RPBE": -0.8, "BEEF-vdW": -0.84}, {"member": "Si at 0.0 and 4.6 Å in NiSi₂(111)", "rev-vdW-DF2": -1.06, "BEEF-vdW": -1.13, "r²SCAN+rVV10": -1.38}, {"member": "Si at 0.0 and 4.9 Å in NiSi(111)", "rev-vdW-DF2": -1.2, "RPBE": -1.24, "r²SCAN+rVV10": -1.3}, {"member": "Si at 0.0 and 5.0 Å in NiSi(010)", "note": "The state at 1.6 Å isn't the lowest that was found. A structure with one of the film's atoms moved by over 1.5 Å lies 0.16 eV lower, in rev-vdW-DF2 on the structures' mesh, and such structures weren't sought for themselves.", "rev-vdW-DF2": -1.14, "RPBE": -1.2, "BEEF-vdW": -1.23}, {"member": "Si at 0.0 and 5.0 Å in TiSi(210)", "rev-vdW-DF2": -1.23, "RPBE": -1.31, "BEEF-vdW": -1.35, "r²SCAN+rVV10": -1.33}, {"member": "Si at 0.0 and 5.1 Å in PtSi(011)", "note": "The state at 1.9 Å isn't the lowest that was found. A structure with the guest over 2.4 Å from the site lies 0.17 eV lower, in rev-vdW-DF2 on the structures' mesh, and such structures weren't sought for themselves.", "rev-vdW-DF2": -1.4, "BEEF-vdW": -1.43, "r²SCAN+rVV10": -1.58}, {"member": "Si at 0.0 and 5.1 Å in Ti₅Si₃(0001)"}, {"member": "Si at 0.0 and 5.4 Å in C49-TiSi₂(021)", "rev-vdW-DF2": -1.24, "RPBE": -1.35, "BEEF-vdW": -1.4}, {"member": "Si at 0.0 and 5.6 Å in ZrSi₂(021)"}, {"member": "Si at 0.0 and 6.1 Å in CoSi₂(111)", "BEEF-vdW": -1.39, "r²SCAN+rVV10": -1.39}, {"member": "Si at 0.4 and 5.4 Å in ScSi(010)"}, {"member": "Si at 0.6 and 3.5 Å in δ-Ni₂Si(100)", "note": "At 0.6 Å the guest lies 0.8 Å off the site, beside or over the vacancy, rather than in it. The clean slab may be a magnet, as its test with spin gave no usable energy. The state at 3.1 Å may be a magnet, as its test with spin gave no usable energy.", "BEEF-vdW": -1.31, "r²SCAN+rVV10": -1.47}, {"member": "Ta at 0.6 and 3.7 Å in ε-TaN(10-11)", "note": "At 0.6 Å the guest lies 1.1 Å off the site, beside or over the vacancy, rather than in it. The state at 0.6 Å isn't the lowest that was found. A structure with the guest over 2.4 Å from the site lies 0.28 eV lower, in rev-vdW-DF2 on the structures' mesh, and such structures weren't sought for themselves. The state at 0.9 Å isn't the lowest that was found. A structure with one of the film's atoms moved by over 1.5 Å lies 0.47 eV lower, in rev-vdW-DF2 on the structures' mesh, and such structures weren't sought for themselves. The state at 3.7 Å isn't the lowest that was found. A structure with one of the film's atoms moved by over 1.5 Å lies 0.68 eV lower, in rev-vdW-DF2 on the structures' mesh, and such structures weren't sought for themselves.", "rev-vdW-DF2": -4.15, "RPBE": -4.12, "BEEF-vdW": -4.26, "r²SCAN+rVV10": -4.62}, {"member": "Ta at 0.8 and 4.2 Å in TaSi₂(10-12)", "note": "At 0.8 Å the guest lies 2.2 Å off the site, beside or over the vacancy, rather than in it. The state at 1.2 Å isn't the lowest that was found. A structure with the guest over 2.4 Å from the site lies 0.79 eV lower, in rev-vdW-DF2 on the structures' mesh, and such structures weren't sought for themselves. The state at 3.3 Å isn't the lowest that was found. A structure with one of the film's atoms moved by over 1.5 Å lies 0.91 eV lower, in rev-vdW-DF2 on the structures' mesh, and such structures weren't sought for themselves. The state at 4.2 Å isn't the lowest that was found. A structure with one of the film's atoms moved by over 1.5 Å lies 0.28 eV lower, in rev-vdW-DF2 on the structures' mesh, and such structures weren't sought for themselves.", "rev-vdW-DF2": -2.65, "RPBE": -2.75, "BEEF-vdW": -2.92, "r²SCAN+rVV10": -3.07}, {"member": "Ta at 1.3 and 4.0 Å in Al₃Ta(110)", "note": "At 1.3 Å the guest lies 1.6 Å off the site, beside or over the vacancy, rather than in it. At 4.0 Å the guest lies 1.3 Å off the site, beside or over the vacancy, rather than in it.", "BEEF-vdW": -0.6}, {"member": "Ti at 0.0 and 4.5 Å in Ti(0001)", "note": "The clean slab is 0.02 eV lower with spin in rev-vdW-DF2, with a moment of 5.1 μB. Every method's energy includes that gain, and the structure wasn't relaxed with it. The state at 2.2 Å is 0.02 eV lower with spin in rev-vdW-DF2, with a moment of 5.7 μB. Every method's energy includes that gain, and the structure wasn't relaxed with it.", "rev-vdW-DF2": -1.0, "RPBE": -1.15, "BEEF-vdW": -1.13}, {"member": "Ti at 0.0 and 4.6 Å in C54-TiSi₂(131)", "note": "The state at 0.0 Å isn't the lowest that was found. A structure with the guest over 2.4 Å from the site lies 0.29 eV lower, in rev-vdW-DF2 on the structures' mesh, and such structures weren't sought for themselves. The state at 0.6 Å isn't the lowest that was found. A structure with the guest over 2.4 Å from the site lies 0.23 eV lower, in rev-vdW-DF2 on the structures' mesh, and such structures weren't sought for themselves. The state at 2.8 Å isn't the lowest that was found. A structure with one of the film's atoms moved by over 1.5 Å lies 0.33 eV lower, in rev-vdW-DF2 on the structures' mesh, and such structures weren't sought for themselves.", "rev-vdW-DF2": -2.79, "RPBE": -2.72, "BEEF-vdW": -2.86, "r²SCAN+rVV10": -3.01}, {"member": "Ti at 0.2 and 4.2 Å in TiN(100)", "note": "At 0.2 Å the guest lies 1.7 Å off the site, beside or over the vacancy, rather than in it. The state at 0.2 Å may be a magnet, as its test with spin gave no usable energy.", "rev-vdW-DF2": -2.45, "RPBE": -2.59, "BEEF-vdW": -2.65, "r²SCAN+rVV10": -3.02}, {"member": "Ti at 0.2 and 5.1 Å in Ti₅Si₃(0001)", "note": "At 5.1 Å the guest lies 1.7 Å off the site, beside or over the vacancy, rather than in it. The state at 0.2 Å has a whole plane of the film shifted sideways by 0.3 Å, so its energy may depend on the slab's size.", "rev-vdW-DF2": -1.73, "RPBE": -1.72, "BEEF-vdW": -1.87, "r²SCAN+rVV10": -1.83}, {"member": "Ti at 0.4 and 5.1 Å in TiSi(210)", "rev-vdW-DF2": -1.99, "RPBE": -1.92, "BEEF-vdW": -2.0, "r²SCAN+rVV10": -2.13}, {"member": "Ti at 1.0 and 4.5 Å in C49-TiSi₂(021)", "note": "At 1.0 Å the guest lies 2.0 Å off the site, beside or over the vacancy, rather than in it. At 4.5 Å the guest lies 0.8 Å off the site, beside or over the vacancy, rather than in it. The state at 1.3 Å isn't the lowest that was found. A structure with the guest over 2.4 Å from the site lies 0.34 eV lower, in rev-vdW-DF2 on the structures' mesh, and such structures weren't sought for themselves. The state at 4.5 Å isn't the lowest that was found. A structure with one of the film's atoms moved by over 1.5 Å lies 0.76 eV lower, in rev-vdW-DF2 on the structures' mesh, and such structures weren't sought for themselves.", "rev-vdW-DF2": -1.86, "RPBE": -1.93, "BEEF-vdW": -2.08, "r²SCAN+rVV10": -2.11}, {"member": "Ti at 1.0 and 4.7 Å in C54-TiSi₂(111)", "note": "At 1.0 Å the guest lies 1.9 Å off the site, beside or over the vacancy, rather than in it. The state at 1.8 Å isn't the lowest that was found. A structure with the guest over 2.4 Å from the site lies 0.35 eV lower, in rev-vdW-DF2 on the structures' mesh, and such structures weren't sought for themselves.", "rev-vdW-DF2": -2.21, "RPBE": -2.32, "BEEF-vdW": -2.41, "r²SCAN+rVV10": -2.62}, {"member": "Ti at 1.3 and 4.0 Å in Al₃Ti(110)", "note": "At 1.3 Å the guest lies 1.6 Å off the site, beside or over the vacancy, rather than in it. At 4.0 Å the guest lies 1.3 Å off the site, beside or over the vacancy, rather than in it.", "rev-vdW-DF2": -0.07, "r²SCAN+rVV10": -0.1}, {"member": "Ti at 1.3 and 4.2 Å in γ-TiAl(110)", "rev-vdW-DF2": -0.49, "BEEF-vdW": -0.5, "r²SCAN+rVV10": -0.42}, {"member": "W at 0.0 and 4.4 Å in W(110)", "rev-vdW-DF2": -2.84, "RPBE": -2.84, "BEEF-vdW": -2.92, "r²SCAN+rVV10": -3.13}, {"member": "W at 0.0 and 4.6 Å in W(100)", "note": "The state at 0.0 Å isn't the lowest that was found. A structure with the guest over 2.4 Å from the site lies 0.56 eV lower, in rev-vdW-DF2 on the structures' mesh, and such structures weren't sought for themselves. The state at 1.5 Å isn't the lowest that was found.", "rev-vdW-DF2": -3.91, "RPBE": -3.92, "BEEF-vdW": -4.0, "r²SCAN+rVV10": -4.23}, {"member": "Zr at 1.1 and 4.6 Å in ZrSi₂(021)", "note": "At 1.1 Å the guest lies 0.8 Å off the site, beside or over the vacancy, rather than in it. The state at 1.1 Å isn't the lowest that was found. A structure with one of the film's atoms moved by over 1.5 Å lies 0.43 eV lower, in rev-vdW-DF2 on the structures' mesh, and such structures weren't sought for themselves. The state at 4.6 Å isn't the lowest that was found. A structure with one of the film's atoms moved by over 1.5 Å lies 0.32 eV lower, in rev-vdW-DF2 on the structures' mesh, and such structures weren't sought for themselves.", "rev-vdW-DF2": -0.93}]}]}